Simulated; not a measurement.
{"formula": "MgTa5C6", "space_group": "C2/m", "property": "plasma frequency and Fermi velocity", "method": {"name": "r²SCAN", "program": "The DFT code and BoltzTraP2 26.3.1", "known_error": "In our tests on 28 metals, its plasma frequencies missed the measured ones by 13% in the median and were mostly too high, most of all in the magnets Fe and FeSn, at 1.7 and 2.6 times the measured."}, "notes": ["BoltzTraP2 interpolated the bands from 1241 irreducible k-points. The sums over the Fermi surface are at 300 K, without spin–orbit coupling. The plasma frequency is Drude's, unscreened. All electrons are taken to have one mean free path λ, which isn't calculated. Correlations that make electrons heavier are left out."], "structure": {"cell": {"a": 5.462, "b": 9.455, "c": 5.463, "beta": 109.48}, "sites": [["Mg", "2a", 0, 0, 0], ["Ta", "2d", 0, 0.5, 0.5], ["Ta", "4g", 0, 0.3336, 0], ["Ta", "4h", 0, 0.1622, 0.5], ["C", "4i", 0.2526, 0, 0.7498], ["C", "8j", 0.2466, 0.3317, 0.7457]], "relaxed_in": "r²SCAN", "starting_structure": "a calculated one from the Alexandria database"}, "values": {"plasma_frequency_eV": 5.19, "rms_fermi_velocity_1e5_m_per_s": 7.15, "resistivity_times_mean_free_path_1e-16_ohm_m2": 13.4, "lowest_plasma_frequency_eV": 4.81, "highest_plasma_frequency_eV": 5.85, "resistivity_times_mean_free_path_along_best_axis_1e-16_ohm_m2": 10.9, "resistivity_times_mean_free_path_along_worst_axis_1e-16_ohm_m2": 15.4}, "ground_state": {"method": "r²SCAN", "program": "dft", "energy_above_hull_meV_per_atom": 0, "magnetic_order": "none"}, "notes_on_the_results": {"notes": ["The plasma frequency is 5.85 eV at 12° from [101], 4.86 at 12° from [10−1] and 4.81 along b, with a root mean square of 5.19. On their own k-mesh, these sums have 0.22 states per eV and atom at the Fermi level.", "The resistivity times λ is 10.9 × 10⁻¹⁶ Ω m² at 12° from [101], 15.1 along b and 15.4 at 12° from [10−1], with a harmonic mean of 13.4."]}, "run_times": {"this_property": ["r²SCAN single point with band energies, 5 runs (12 atoms, 7×7×7 k-mesh): from 12 s (bands at 165 k-points) to 20 s (bands at 1,241 k-points) on 16 vCPUs (AMD EPYC), summing to 72 s.", "BoltzTraP2, band interpolation and Boltzmann transport, 3 runs (12 atoms, 7 bands): from 7 s (165 irreducible k-points) to 13 s (1,241 irreducible k-points) on 4 vCPUs (AMD EPYC), summing to 27 s.", "Together these used 21 vCPU-minutes."]}}